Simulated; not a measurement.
{"formula": "Ag2SO3", "space_group": "P2_1/c", "property": "point defect", "of": {"defect": "Co on Ag's site", "site": ["Ag", "4e", 0.3652, 0.1129, 0.5641]}, "method": {"name": "r²SCAN supercell at one k-point, searched from several starting structures in PBEsol, corrected for its size, and set against HSE06's band edges", "program": "VASP 6.6.1, with our DFT code for the band edges and the permittivity, and pydefect 0.10.1 for the correction", "known_error": "Twenty-nine levels of Ti to Cu, nearly all in tetrahedral semiconductors, were 0.2 eV from measured ones on average, but both in gaps of over 3.5 eV were 0.8 too high; formation energies were 0.5 eV off for Schottky and Frenkel pairs, nearly all in halides, and a like calculation of neutral oxygen vacancies was 0.8 eV off."}, "notes": ["Only the nearest neighbours are listed, so longer bonds may be left out.", "The remaining notes are on the crystal's structure and ground state.", "r²SCAN puts Cu's and Ag's filled d levels too high, so such a compound's gap is typically 0.8 to 1.5 eV too narrow, and can close."], "caution": "Some of these results are doubtful; see the notes after them.", "values": {"stable_charges": null, "transition_levels": null, "formation_energy_with_fermi_level_at_valence_band_top_eV": null, "formation_energy_with_fermi_level_in_mid_gap_eV": null}, "structure": {"cell": {"a": 4.603, "b": 8.01, "c": 10.276, "beta": 111.88}, "sites": [["Ag", "4e", 0.069, 0.0217, 0.2027], ["Ag", "4e", 0.3652, 0.1129, 0.5641], ["S", "4e", 0.313, 0.7076, 0.6201], ["O", "4e", 0.1644, 0.6238, 0.1281], ["O", "4e", 0.3086, 0.6944, 0.4721], ["O", "4e", 0.3462, 0.2196, 0.784]], "relaxed_in": "r²SCAN", "starting_structure": "a measured one from the Crystallography Open Database"}, "ground_state": {"method": "r²SCAN", "program": "our DFT code", "energy_above_hull_meV_per_atom": 97, "magnetic_order": "none"}, "notes_on_the_results": {"notes": ["Charges from +4 to −4 were calculated, in a supercell of 96 atoms whose images lie 12.2 Å apart. There, at one mean-value k-point, away from Γ, VASP relaxed 47 defect structures with PBEsol, and then, with r²SCAN, the best at each charge that the defect held. A relaxation stops, often at its first step in the second functional, once it is predicted to gain under 4 meV more in the first or 8 meV in the second, and that gain is counted. One that runs out of steps may have up to 50 meV left. The size correction (after Kumagai and Oba) uses a static permittivity of 8.4 to 11.1 by axis. Of two sites it is on the one that is lowest at a charge of +2, by 0.05 eV in PBEsol. Its other charges were started only there, and on another site its levels may differ.", "The band edges are HSE06's, by our DFT code, 3.5 eV apart. Aligned by the mean electrostatic potential, HSE06's valence-band top lies 0.67 eV below r²SCAN's, and its conduction-band bottom 0.31 eV above r²SCAN's, whose gap is 2.54 eV with the supercell's settings. Unless it is said below, a deep level stays put while those edges move, so its depth changes by that edge's shift.", "The defect's levels aren't settled, since at a charge of −3 and −4 the whole cell rearranged. Started from the same rearrangement, the perfect supercell gains nothing that matters in PBEsol, so the rearrangement is the defect's own, and reaches too far for this cell.", "The study goes on without counting those runs of the defect, so none of the numbers below is settled. That leaves no calculated state at a charge of −3 and −4, though one there may be stable. It may lie far lower, so any formation energy below may be far too high, and any charge beyond those that were calculated is a guess. As the Fermi level rises through the gap, the defect's charge goes from +1 to 0, then −2. (+1/0) lies 2.00 eV above the valence-band top and 1.51 eV below the conduction-band bottom. (0/−2) lies 2.95 eV above the valence-band top and 0.56 eV below the conduction-band bottom. It takes more than one electron at once (negative U), and there the charge −1 lies 0.10 eV higher.", "At a charge of +1, with three unpaired electrons and 91% of the atoms' spin on one Co, it has 4 O at 1.98 to 2.02 Å, where Ag had 4 O at 2.28 to 2.50 Å. At a charge of 0, with two unpaired electrons and 95% of the atoms' spin on one Co, it has 4 O at 1.99 to 2.18 Å, where Ag had 4 O at 2.28 to 2.50 Å. At a charge of −2, with two unpaired electrons and 92% of the atoms' spin on one Co, it has 4 O at 1.99 to 2.13 Å, where Ag had 4 O at 2.28 to 2.50 Å.", "Formation energy, not settled: 1.88 eV with the Fermi level in mid-gap (0.13 eV at the valence-band top and 1.00 eV at the conduction-band bottom), under the conditions of growth that favour the defect most, with chemical potentials, counted from the elements at 0 K, of −1.95 eV for Co and −0.22 eV for Ag, in equilibrium with solid AgS₂ (structure by analogy), solid Ag₃SO₄ from our own calculations, solid Ag₂S₂O₇ from the Materials Project and solid CoS₂O₇ from our own calculations. These energies put the crystal 97 meV per atom above its competing phases of other formulas, so it is taken as level with them, which narrows the chemical potentials' range or fixes them.", "At a charge of 0 the defect can capture a hole from the valence-band top, which frees 2.00 eV. Its luminescence isn't settled, since its levels aren't, so these numbers are only for information. The atoms then move, by 5.2 amu^½ Å in mass-weighted distance, and give 0.67 eV to phonons, so the emission peaks at 1.33 eV. Of that relaxation, 0.23 eV is the correction for the cell's size, mostly for the ions' polarisation beyond it. The motion and its forces are only those within the cell. By the forces that set off that motion, the phonons' mean energy is 43 meV, and so the Huang–Rhys factor is 15. That makes the band 0.40 eV wide at half its height in the cold, and 0.48 eV at 300 K. The two states' parabolas cross 0.66 eV up, which is the classical barrier to capture without light. Any error in HSE06's gap passes into these energies.", "At a charge of −3 and −4 at least one starting structure didn't settle, or rearranged the whole cell, and is left out. Where Co has a partly filled d or f shell, its levels are less sure, since r²SCAN misplaces such a shell.", "These further numbers aren't settled. States at a charge of −3 and −4 aren't counted, since the whole cell rearranged. If they are counted, then by r²SCAN's own states, at +2, +1, 0, −1, −2, −3 and −4, (0/−3) lies 0.78 eV below the conduction-band bottom, and (−3/−4) lies 0.19 eV below the conduction-band bottom."]}, "run_times": {"this_property": ["Our DFT code, r²SCAN single point (24 atoms, 36 k-points): 14 s on 4 vCPUs (AMD EPYC).", "Our DFT code, HSE06 single point with band energies (24 atoms, 45 k-points, bands at 3 k-points): 5.0 min on 16 vCPUs (AMD EPYC).", "Our DFT code, r²SCAN single point with band energies (24 atoms, 64 k-points, bands at 4 k-points): 10 s on 16 vCPUs (AMD EPYC).", "Our DFT code, r²SCAN DFPT Γ-point phonons, permittivity and Born charges with their ground state (24 atoms, 54 k-points, further k-points of its own for the field's response): 6 s on one H100 GPU.", "pydefect, finite-size charge corrections, 55 runs: 2 to 3 s each on 4 vCPUs, summing to 2.2 min.", "Its runs, timed or not, include those on the perfect crystal, and any on an element, but not those behind its hull of competing phases."]}}